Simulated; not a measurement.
{"formula": "AuBO3", "space_group": "P2_1/c", "property": "refractive index and optical absorption", "method": {"name": "r²SCAN+rVV10 by independent particles, moved to HSE06's gap, without excitons, local fields, phonons or spin–orbit coupling", "program": "dft", "known_error": "In our tests on 54 crystals with direct gaps over 1.2 eV, it missed the refractive index measured below the gap by 3% on average, while Abbe numbers were about a quarter too high, and absorption near the edge was often only half the measured."}, "notes": ["Local fields would lower the index and the absorption most for light polarised perpendicular to its layers. In our tests on four layered semiconductors, that index less the one within the layers was 0.2 to 0.6 too high, so a large birefringence may be half the real one, and a small one many times too small or of the wrong sign. If p, d or f levels of Au form a band edge, spin–orbit coupling mixes them, which can brighten a weak or forbidden transition, though not one that parity forbids, and can shrink the spread between polarisations.", "If this gap lies between the filled and the empty d levels of Au, excitations within that shell can absorb light far below it.", "The onsets share the error of HSE06's gap. In our one test on a compound with trivalent Cu, Ag or Au, the mixed-valent AgO, HSE06's gap was a few tenths of an eV narrower than the measured one, though it often overstates other metals' gaps between d levels.", "Coordinates of k are in the reciprocal axes of the conventional cell.", "The remaining notes are on the crystal's structure and ground state.", "In our tests on compounds of Rh, Ir, Pd, Pt or Au with oxygen or a halogen, the gap in r²SCAN+rVV10 was typically 30 to 50% narrower than HSE06's, which may itself be too wide."], "caution": "Some of these results are doubtful; see the notes after them.", "values": {"refractive_index_at_long_wavelengths": 2.19, "electronic_permittivity": 4.78, "refractive_index_at_589_nm": 2.32, "refractive_index_at_589_nm_by_polarisation": {"perpendicular to the bc plane": 1.84, "along b": 2.51, "along c": 2.54}, "birefringence_at_long_wavelengths": 0.56, "birefringence_at_589_nm": 0.701, "abbe_number": 8.9, "onset_of_direct_absorption_at_1_per_μm_eV": 2.87, "onset_above_band_gap_eV": 0.18, "onset_of_direct_absorption_at_10_per_μm_eV": 3.0, "direct_absorption_at_589_nm_per_μm": 0, "efficiency_of_an_ideal_solar_cell_0.5_μm_thick_by_direct_absorption_percent": 5.6}, "structure": {"cell": {"a": 7.875, "b": 4.627, "c": 6.95, "beta": 113.85}, "sites": [["Au", "4e", 0.2476, 0.2491, 0.4046], ["B", "4e", 0.2458, 0.7268, 0.1534], ["O", "4e", 0.134, 0.5941, 0.2318], ["O", "4e", 0.2396, 0.0339, 0.1502], ["O", "4e", 0.3599, 0.5978, 0.0774]], "relaxed_in": "r²SCAN+rVV10", "starting_structure": "a calculated one from the Open Quantum Materials Database"}, "ground_state": {"method": "r²SCAN+rVV10", "program": "dft", "energy_above_hull_meV_per_atom": 87, "magnetic_order": "none"}, "notes_on_the_results": {"notes": ["Every transition is moved up by 1.24 eV, which makes the least direct gap 2.87 eV, as in HSE06. The band gap in HSE06 is 2.69 eV, and without phonons nothing is absorbed between the two.", "The transition across r²SCAN+rVV10's least direct gap, at a point near k = (0.42, 0.46, −0.03), is weak: its Kane energy 2|p|²/m is 0.03 eV, as a mean over polarisations. That is summed over the 2 transitions within about 0.03 eV of the lowest. The first transition at that point whose mean Kane energy is 1 eV or more lies 2.10 eV higher.", "Some polarisation reaches 1 per μm at 2.87 eV, and at 3.35 eV all of them do, a spread of 0.48 eV. The first polarisation lies at 5° from c and the last perpendicular to the bc plane, 85° apart.", "Up to 10 eV, the mean ε₂, smoothed by 0.1 eV, has peaks of 5.7 at 4.8 eV and 3.5 at 7.1 eV.", "Sunlight (AM1.5G) offers 4.1 mA/cm² above the band gap of 2.69 eV, of which a film 500 nm thick on a mirror, with no reflection at its front, absorbs 2.6 by direct transitions. With only the radiative loss of a perfect absorber with that gap, a film's efficiency would be 5.6%.", "Spin–orbit coupling, which is left out, narrows the least direct gap by 0.05 eV, and may move the onsets by as much.", "In hindsight, the test on AgO probably shows no error of HSE06's."]}, "run_times": {"this_property": ["HSE06 single point with band energies (20 atoms, 72 k-points, bands at 7 k-points): 35 s on 16 vCPUs (AMD EPYC).", "r²SCAN+rVV10 single point with independent-particle optics (20 atoms, 72 k-points, 36-point k-mesh for the optics, 134 bands, k·p interpolation between the k-points): 58 s on 4 vCPUs (AMD EPYC).", "r²SCAN+rVV10 single point with independent-particle optics (20 atoms, 72 k-points, 1 k-point for the optics, 28 empty bands): 29 s on 4 vCPUs (AMD EPYC).", "Together these used 15 vCPU-minutes."]}}